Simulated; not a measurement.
{"formula": "Sr2Zn3InGa4", "space_group": "P-4m2", "property": "plasma frequency and Fermi velocity", "method": {"name": "r²SCAN", "program": "The DFT code and BoltzTraP2 26.3.1", "known_error": "In our tests on 28 metals, its plasma frequencies missed the measured ones by 13% in the median and were mostly too high, most of all in the magnets Fe and FeSn, at 1.7 and 2.6 times the measured."}, "notes": ["BoltzTraP2 interpolated the bands from 616 irreducible k-points. The sums over the Fermi surface are at 300 K, without spin–orbit coupling. The plasma frequency is Drude's, unscreened. All electrons are taken to have one mean free path λ, which isn't calculated. Correlations that make electrons heavier are left out."], "structure": {"cell": {"a": 4.338, "c": 11.206}, "sites": [["Sr", "2g", 0, 0.5, 0.2582], ["Zn", "1a", 0, 0, 0], ["Zn", "2g", 0, 0.5, 0.6295], ["In", "1b", 0.5, 0.5, 0], ["Ga", "1c", 0.5, 0.5, 0.5], ["Ga", "1d", 0, 0, 0.5], ["Ga", "2g", 0, 0.5, 0.8537]], "relaxed_in": "r²SCAN", "starting_structure": "a calculated one from the Alexandria database"}, "values": {"plasma_frequency_eV": 5.32, "rms_fermi_velocity_1e5_m_per_s": 8.63, "resistivity_times_mean_free_path_1e-16_ohm_m2": 15.5, "lowest_plasma_frequency_eV": 4.43, "highest_plasma_frequency_eV": 5.71, "resistivity_times_mean_free_path_along_best_axis_1e-16_ohm_m2": 13.7, "resistivity_times_mean_free_path_along_worst_axis_1e-16_ohm_m2": 21.3}, "ground_state": {"method": "r²SCAN", "program": "dft", "energy_above_hull_meV_per_atom": 22, "magnetic_order": "none"}, "notes_on_the_results": {"notes": ["The plasma frequency is 5.71 eV in the ab plane and 4.43 along c, with a root mean square of 5.32. On their own k-mesh, these sums have 0.31 states per eV and atom at the Fermi level.", "The resistivity times λ is 13.7 × 10⁻¹⁶ Ω m² in the ab plane and 21.3 along c, with a harmonic mean of 15.5."]}, "run_times": {"this_property": ["r²SCAN single point with band energies (10 atoms, 256 k-points, bands at 50 k-points): 25 s on 4 vCPUs (AMD EPYC).", "r²SCAN single point with band energies, 6 runs (10 atoms, 256 k-points): from 16 s (bands at 105 k-points) to 33 s (bands at 320 k-points) on 16 vCPUs (AMD EPYC), summing to 2.5 min.", "BoltzTraP2, band interpolation and Boltzmann transport, 4 runs (10 atoms, 6 bands): from 6 s (50 irreducible k-points) to 12 s (616 irreducible k-points) on 4 vCPUs (AMD EPYC), summing to 36 s.", "Together these used 44 vCPU-minutes."]}}